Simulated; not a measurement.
{"formula": "La10Si8O3", "space_group": "P6/mmm", "property": "vacancy", "of": {"defect": "O vacancy", "charge": 0}, "method": {"name": "r²SCAN supercell, relaxed in a fixed cell", "program": "dft", "known_error": "In 25 pure metals the vacancy's energy was 0.3 eV from the measured one on average and up to 1.1 eV off, and O's in twelve oxides 0.8 eV and up to 1.9; no alloy or metallic compound was checked, and of magnetic compounds only two oxides, whose O vacancies were 0.3 and 0.9 eV too high."}, "notes": ["It is in a supercell of 63 atoms that repeats every 11.0 Å.", "Its cell was run without spin, so no moment was looked for.", "In the compound the chemical potential of O is at most its element's, and wherever it is lower, the vacancy costs less by as much."], "values": {"formation_energy_with_its_atom_put_in_its_element_eV": 6.2, "the_same_with_no_atom_moved_eV": 6.38, "element_as": "O₂ molecules", "change_of_net_moment_muB": null}, "structure": {"cell": {"a": 10.982, "c": 4.679}, "sites": [["La", "1a", 0, 0, 0], ["La", "3g", 0.5, 0, 0.5], ["La", "6l", 0.2097, 0.4194, 0], ["Si", "2d", "1/3", "2/3", 0.5], ["Si", "6k", 0.2172, 0, 0.5], ["O", "3f", 0.5, 0, 0]], "relaxed_in": "r²SCAN", "starting_structure": "a measured one from the Crystallography Open Database"}, "ground_state": {"method": "r²SCAN", "program": "dft", "energy_above_hull_meV_per_atom": 8, "magnetic_order": "none"}, "notes_on_the_results": {"notes": ["Relaxing moves the nearest atoms: 2 La by 0.03 Å inwards.", "A learned potential (PET-OMat) gave DFT its first guess, and found no other low minimum by pushing the atoms around this vacancy."]}, "run_times": {"this_property": ["The learned potential PET-OMat, relaxations of a supercell with a vacancy (62 atoms, 1 defect position): 47 s on 16 vCPUs (AMD EPYC).", "r²SCAN relaxation in a fixed cell, 2 runs (18 k-points): 30 s (63 atoms, 4 steps) and 35 s (62 atoms, 5 steps) on 16 vCPUs (AMD EPYC).", "r²SCAN single point, 3 runs: from 16 s (21 atoms, 324 k-points) to 81 s (62 atoms, 108 k-points) on 16 vCPUs (AMD EPYC), summing to 2.0 min.", "r²SCAN single point (21 atoms, 54 k-points): 20 s on 4 vCPUs (AMD EPYC).", "Together these used 64 vCPU-minutes.", "Its runs, timed or not, include those on the perfect crystal, but not any shared ones behind its element's energy."]}}